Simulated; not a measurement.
{"step": "SiN(CH3)2* → N(CH3)2* + Si*", "face": "MnP-type RhSi(011)", "about": "Part of a network of reactions for the thermal atomic layer deposition of RhSi on itself. The slab was cut from the crystal at rev-vdW-DF2's lattice (a = 5.570, b = 3.107, c = 6.393 Å), and is 7.0 Å thick, with its lowest 50% of atoms held and Si outermost. In rev-vdW-DF2 it had the lowest surface energy of 38 endings of 9 low-index faces that aren't polar, each in its smallest cell, at chemical potentials midway between those of the film's equilibria with its two neighbouring solids. In rev-vdW-DF2's tests of this slab with Cl, CO and an adatom, a finer k-mesh than the energies' moved an energy of adsorption by up to 0.02 eV (1.2%), and more held layers by 0.05 eV (3.8%), where the percentages are of those energies' mean size. The film is taken to be this form of the crystal, though it may grow in another, or be amorphous.", "method": "Plane-wave PAW DFT in our DFT code. rev-vdW-DF2 made the structures and vibrations, from starts that learned potentials proposed, and r²SCAN+rVV10, optB88-vdW and RPBE are single points on those structures. optB88-vdW is close kin to rev-vdW-DF2, so their agreement shows little, and RPBE has no dispersion, so it binds large fragments too weakly. A star marks what is adsorbed. Each fragment is alone in its cell on a clean face, where a film that grows is crowded and rough. Energies are electronic, with no zero-point energy unless they say so. The slab is Rh48Si48, with its lowest 48 atoms held, in a cell of 1.58 nm² by 25 Å, with a dipole correction. Its k-mesh is 2×2 shifted for structures and 2×2 shifted for energies, which are extrapolated from a Gaussian smearing of 0.2 eV. Each energy had a search for lower electronic states. rev-vdW-DF2's also tested for a magnet, and the other methods have spin only where it found one. Wavenumbers are with the slab held still, so by the reduced mass the stretch of a bond to one of its atoms is too low, by up to about half where that atom is much the lighter. Reactants and products are each at their lowest found, and apart, from runs that aren't among those timed here. Atoms count as bonded within 1.22 times the sum of their covalent radii plus 0.1 Å, and hollows of different stacking aren't told apart.", "search": "The learned potential PET-MAD began 18 scans and 40 guesses with the bonds half made, and refined the lowest, which it also tried at 24 other places. Another learned potential climbed from 32 copies of the lowest tops. DFT tried 1 of the lowest paths, and a lower one may exist. Moves between sites and conformers are taken to be faster than the step. One calculator jumped between all these structures, which is the likely cause of any warning on its trajectory's energy.", "known_errors": ["Against 15 barriers of small molecules on Ru, Rh, Ir and NiAl, derived from measurements (three are those of functionals that match molecular beams, one of them RPBE), the mean absolute error was 0.41 eV (46% of the mean size) in rev-vdW-DF2, 0.50 (55%) in r²SCAN+rVV10, 0.35 (39%) in optB88-vdW and 0.16 (18%) in RPBE. On average rev-vdW-DF2 put the 7 from the gas 0.56 eV (77%) too low, the 5 splittings on the surface 0.29 eV (31%) too low and the 3 recombinations 0.28 eV (22%) too high. In rev-vdW-DF2, 29 differences between them of over 0.2 eV (0.87 on average) were 58% off, and 86% had the right sign. So rev-vdW-DF2 missed our pass mark (0.2 eV and 25%, with differences under 50% off and 85% right in sign). RPBE met it. Trends between faces are barely tested. No measured case had a halogen, a precursor or a large ligand, or was on Mo or a silicide.", "A random 162 steps were searched again on PET-MAD alone, about three times as hard and from another seed. In rev-vdW-DF2 its top was over 0.1 eV lower (about 14% of a typical barrier) in 24, and that much higher in 11. Only 10 of the lower ones were converged saddles that lead to the products, and those were at most 0.5 eV lower.", "As a test of the program alone, VASP made r²SCAN+rVV10 single points on the same structures for 1099 steps of smaller fragments without spin. Its barriers differed from our DFT code's by a mean 0.004 eV (0.6% of their mean size), and by at most 0.03."], "outcome": "The top is a saddle that was converged on DFT's forces, with a negative curvature along its mode. DFT relaxations from its two sides gave the structures before and after it. Those could stop at 0.05 eV/Å, so either may be a shelf and no true minimum.", "top_above_the_reactants_eV": {"rev-vdW-DF2": 0.11, "r²SCAN+rVV10": 0.14, "optB88-vdW": 0.14, "RPBE": -0.02, "range": "0.16 eV, 156% of their mean size (0.03 eV without RPBE)"}, "reaction_energy_eV": {"rev-vdW-DF2": -0.07, "r²SCAN+rVV10": -0.11, "optB88-vdW": -0.1, "RPBE": -0.4, "range": "0.33 eV, 194% of their mean size (0.04 eV without RPBE)", "signs": "agree"}, "rates": {"about": "By transition-state theory, at kT/h over the highest in free energy of the top and the two sides, with no tunnelling, diffusion or count of equivalent paths. Where two fragments meet, a constant is per site, and is to be multiplied by both coverages. The adsorbate's atoms vibrate harmonically on a rigid slab, with imaginary modes and those under 50 cm⁻¹ raised to that, which understates the entropy of what is loosely bound.", "°C": [200, 300, 400], "forward": {"rev-vdW-DF2_zero_point_change_to_the_top_eV": -0.02, "rev-vdW-DF2_prefactor_over_the_top_at_300_°C_per_s": "9.3e+12", "log10_rate_constant_per_s": {"rev-vdW-DF2": [12.0, 12.2, 12.4], "r²SCAN+rVV10": [11.7, 12.0, 12.2], "optB88-vdW": [11.7, 12.0, 12.1], "RPBE": [13.0, 13.1, 13.1], "range": [1.3, 1.1, 1.0], "range_without_RPBE": [0.3, 0.2, 0.3]}}, "backward": {"rev-vdW-DF2_zero_point_change_to_the_top_eV": 0.01, "rev-vdW-DF2_prefactor_over_the_top_at_300_°C_per_s": "8.4e+11", "log10_rate_constant_per_s": {"rev-vdW-DF2": [9.9, 10.2, 10.5], "r²SCAN+rVV10": [9.2, 9.7, 10.0], "optB88-vdW": [9.3, 9.8, 10.1], "RPBE": [7.4, 8.2, 8.8], "range": [2.5, 2.0, 1.7], "range_without_RPBE": [0.7, 0.5, 0.5]}}}, "in_rev-vdW-DF2": {"apart": {"SiN(CH3)2*": "N to 1 Si; Si to 2 Rh and 1 Si", "N(CH3)2*": "N to 1 Si", "Si*": "Si to 4 Rh and 2 Si"}, "along_the_path": {"before": {"eV_against_the_top_on_the_structures_mesh": 0.0, "parting_N5–Si10_Å": 2.2, "bonded": "N to 1 Si; Si to 2 Rh and 2 Si"}, "top": {"eV_against_the_top_on_the_structures_mesh": 0.0, "parting_N5–Si10_Å": 2.41, "bonded": "N to 1 Si; Si to 2 Rh and 2 Si"}, "after": {"eV_against_the_top_on_the_structures_mesh": -0.34, "parting_N5–Si10_Å": 3.82, "bonded": "N to 1 Si; Si to 3 Rh and 2 Si"}}, "at_the_top": {"bonds_to_the_slab_Å": {"N5–Si(s)": [1.82], "Si10–Rh(s)": [2.38, 2.48], "Si10–Si(s)": [2.72, 2.81]}, "own_bonds_Å": {"C1–N5": 1.47, "N5–C6": 1.47}, "bader_charge_e": -0.09, "bader_charges_e": {"C1": 0.32, "N5": -1.38, "C6": 0.31, "Si10": 0.58}, "work_function_eV": {"clean": 4.84, "with_it": 4.4}, "d_band_centre_of_the_bonded_atoms_when_clean_eV": -2.06, "largest_move_of_a_slab_atom_Å": 0.26, "wavenumbers_cm-1": "72i 89 100 112 181 191 196 284 288 299 330 511 912 1021 1070 1120 1124 1214 1381 1405 1417 1428 1434 1448 2905 2909 2964 2972 3004 3023", "structure_Å": "C1 0.00 0.00 2.81; H2 -0.59 0.23 3.71; H3 0.96 -0.45 3.13; H4 -0.54 -0.74 2.20; N5 0.23 1.23 2.04; C6 0.95 2.21 2.87; H7 0.39 2.39 3.80; H8 1.06 3.16 2.33; H9 1.96 1.84 3.13; Si10 -1.75 2.28 1.16; Si(s) 0.55 1.14 0.26; Si(s) -2.45 3.02 -1.46; Rh(s) -1.77 0.79 -0.69; Rh(s) -0.26 3.32 -0.53"}}, "run_times": ["a search for a fragment's poses with the learned potential PET-MAD (106 atoms): 1,203 s on 16 vCPUs (Intel Xeon).", "a search for a step's saddles with the learned potential PET-MAD (106 atoms): 1,037 s on 16 vCPUs (AMD EPYC).", "rev-vdW-DF2 search for a saddle and its ends in our DFT code, with the learned potential PET-MAD choosing the steps (106 atoms): 411 s on 16 vCPUs (AMD EPYC).", "rev-vdW-DF2 relaxation of a slab in our DFT code (96 atoms): 34 s on 16 vCPUs (AMD EPYC).", "rev-vdW-DF2 single point on a slab in our DFT code, with a search for lower electronic states, 3 runs (96 to 106 atoms): 30 to 280 s each on 16 vCPUs (AMD EPYC).", "r²SCAN+rVV10 single point on a slab in our DFT code, with a search for lower electronic states, 2 runs (96 to 106 atoms): 138 to 172 s each on 16 vCPUs (AMD EPYC).", "optB88-vdW single point on a slab in our DFT code, with a search for lower electronic states, 2 runs (96 to 106 atoms): 26 to 67 s each on 16 vCPUs (AMD EPYC).", "RPBE single point on a slab in our DFT code, with a search for lower electronic states, 2 runs (96 to 106 atoms): 19 to 31 s each on 16 vCPUs (AMD EPYC).", "searches for saddles and their ends with a learned potential, and not DFT (106 atoms): 11 s on one shared H100.", "rev-vdW-DF2 force constants of an adsorbate by finite differences in our DFT code, 2 runs (106 atoms): 613 to 783 s each on 16 vCPUs (AMD EPYC)."]}